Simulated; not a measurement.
{"formula": "TiRhAs", "space_group": "F-43m", "property": "lattice thermal conductivity", "of": {"temperature_K": 600}, "method": {"name": "the phonons' Boltzmann equation with three-phonon, four-phonon and isotope scattering, and wave-like tunnelling between branches, on forces from r²SCAN", "program": "The DFT code, phono3py 4.13 and FourPhonon 1.3, with our own scripts for the force constants", "known_error": "In our test of r²SCAN near 300 K on 44 crystals that are bonded in three dimensions, it lay typically 13% above single crystals' measured values and 50% above polycrystals', and one in ten was off by a factor of 2."}, "notes": ["The conductivity is a mean over directions, for the perfect lattice as it is at 0 K, whether or not that survives to this temperature.", "The force constants were fitted to the forces in 78 randomly displaced supercells, with Born charges found by perturbation theory with r²SCAN.", "The strongest bonds set the cubic forces' share, which says little of a loosely held atom.", "The carriers' medians are weighted by the heat that each mode carries, and that of the free path needn't be the product of the other two. These medians follow whichever modes still carry the heat, so more scattering can raise them.", "Branches are counted from the lowest at each wavevector.", "The phonons' mesh has 4,913 wavevectors, and a listed mode's share of the heat is that of all its equivalent wavevectors together. The modes nearest Γ also stand for the longer waves that the mesh misses, so their shares, and those of the lowest frequencies, depend on the mesh.", "Tunnelling between branches is in the conductivity, and is left out of the shares of the heat and of the medians.", "The grains' walls are taken to scatter every phonon.", "The crystal is taken as perfectly ordered, and any mixing of its elements on one kind of site, as in a solid solution, would usually lower the conductivity, and greatly if their masses differ widely.", "Wavevectors q are in the reciprocal axes of the conventional cell."], "values": {"conductivity_W_per_m_K": 15, "isotopically_pure_conductivity_W_per_m_K": 15, "conductivity_in_100_nm_grains_W_per_m_K": 9.4, "frequency_below_which_heat_is_carried_in_100_nm_grains_cm-1": {"50%": 105, "90%": 180}, "percent_of_heat_by_the_lowest_three_branches_in_100_nm_grains": 90, "lattice_thermal_diffusivity_mm2_per_s": 6.1, "isochoric_heat_capacity_MJ_per_m3_K": 2.42, "heat_carriers": {"median_free_path_nm": 32, "median_speed_km_per_s": 2.7, "median_lifetime_ps": 9.7, "percent_of_heat_capacity_that_carries_half_the_heat": 3.0}, "frequency_below_which_heat_is_carried_cm-1": {"50%": 89, "90%": 161}, "percent_of_heat_by_frequency_cm-1": {"0 to 20": 6, "20 to 40": 15, "40 to 60": 8, "60 to 80": 15, "80 to 100": 13, "100 to 120": 17, "120 to 140": 9, "140 to 160": 5, "160 to 180": 4, "180 to 200": 2, "over 200": 4}, "percent_of_heat_by_branch": {"1": 29, "2": 33, "3": 32, "4": 3, "5": 1, "6": 1, "7 to 9": 1}, "modes_that_carry_the_most_heat": [{"branch": 3, "at": "q = (1/17, 1/17, 1/17)", "equivalent_wavevectors": 8, "frequency_cm-1": 35, "speed_km_per_s": 6.0, "lifetime_ps": 80, "percent_of_heat": 4.7}, {"branch": 3, "at": "q = (3/17, 1/17, 1/17)", "equivalent_wavevectors": 24, "frequency_cm-1": 63, "speed_km_per_s": 5.5, "lifetime_ps": 30, "percent_of_heat": 3.3}, {"branch": 1, "at": "q = (1/17, 1/17, 1/17)", "equivalent_wavevectors": 8, "frequency_cm-1": 15, "speed_km_per_s": 2.7, "lifetime_ps": 260, "percent_of_heat": 3.2}, {"branch": 2, "at": "q = (1/17, 1/17, 1/17)", "equivalent_wavevectors": 8, "frequency_cm-1": 15, "speed_km_per_s": 2.7, "lifetime_ps": 260, "percent_of_heat": 3.2}, {"branch": 3, "at": "q = (2/17, 2/17, 0)", "equivalent_wavevectors": 12, "frequency_cm-1": 55, "speed_km_per_s": 5.7, "lifetime_ps": 35, "percent_of_heat": 2.2}, {"branch": 2, "at": "q = (2/17, 0, 0)", "equivalent_wavevectors": 6, "frequency_cm-1": 21, "speed_km_per_s": 3.2, "lifetime_ps": 140, "percent_of_heat": 1.6}, {"branch": 1, "at": "q = (2/17, 0, 0)", "equivalent_wavevectors": 6, "frequency_cm-1": 21, "speed_km_per_s": 3.2, "lifetime_ps": 140, "percent_of_heat": 1.6}, {"branch": 3, "at": "q = (5/17, 3/17, 1/17)", "equivalent_wavevectors": 48, "frequency_cm-1": 109, "speed_km_per_s": 4.8, "lifetime_ps": 11, "percent_of_heat": 1.6}], "heat_capacity_weighted_anharmonic_linewidth_percent_of_frequency": 0.62, "cubic_forces_at_classical_thermal_displacements_percent_of_harmonic": 19, "four_phonon_percent_of_heat_carrying_phonons_scattering": 8, "tunnelling_percent_of_conductivity": 1}, "structure": {"cell": {"a": 5.856}, "sites": [["Ti", "4a", 0, 0, 0], ["Rh", "4c", 0.25, 0.25, 0.25], ["As", "4b", 0.5, 0.5, 0.5]], "relaxed_in": "r²SCAN", "starting_structure": "a calculated one from the Open Quantum Materials Database"}, "ground_state": {"method": "r²SCAN", "program": "dft", "energy_above_hull_meV_per_atom": 0, "magnetic_order": "none"}, "notes_on_the_results": {"notes": ["The conductivity would be 11% higher without four-phonon scattering, and 3% lower in the relaxation-time approximation.", "Our own correction for the longest sound waves, which phono3py's mesh samples poorly, gives 8% of the conductivity.", "By the fitted force constants, the lowest optical mode at Γ is 218 cm⁻¹, with 67% of its kinetic energy on As, 21% on Rh and 12% on Ti; and the lowest mode of the waves that double the cell, at L, is 105 cm⁻¹, moving the atoms mostly across the wavevector, with 61% of its kinetic energy on Rh, 29% on As and 10% on Ti. A mode can be low because its atoms are heavy, so these shares needn't show which atom is held most loosely.", "A separate calculation of its harmonic spectrum, by frozen waves, found no imaginary mode at its own wavevectors.", "The remaining notes are on the crystal's structure and ground state.", "At its size, the gap in r²SCAN is typically 20 to 40% too narrow, by our tests, and can be under half the real one."]}, "run_times": {"this_property": ["Drawing of randomly displaced supercells: 1 s on 4 vCPUs (AMD EPYC).", "r²SCAN single point, 78 runs: from 27 s (18 atoms, 18 k-points) to 84 s (30 atoms, 16 k-points) on 4 vCPUs (Intel Xeon), summing to 65 min.", "r²SCAN single point, 4 runs (30 atoms): from 33 s (48 k-points) to 55 s (36 k-points) on 16 vCPUs (Intel Xeon), summing to 2.6 min.", "r²SCAN DFPT permittivity and Born charges with their ground state (3 atoms, 7×7×7 k-mesh, further k-points of its own for the field's response): 13 s on 4 vCPUs (Intel Xeon).", "phono3py and FourPhonon, phonon Boltzmann transport with three-phonon scattering and randomly sampled four-phonon processes, after a fit of force constants to given forces (3 atoms, 4,913 three-phonon q-points): 79 s on 16 vCPUs (AMD EPYC).", "Together these used 5.4 vCPU-hours."]}}